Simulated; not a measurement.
{"formula": "MnSe", "space_group": "P6_3/mmc", "property": "effective masses", "method": {"name": "r²SCAN without spin–orbit coupling or phonons, as the bare bands' conductivity masses, averaged over each edge's carriers at 300 K", "program": "The DFT code and BoltzTraP2 26.3.1", "known_error": "We have no test on magnets, whose masses depend strongly on the functional."}, "notes": ["A carrier's mass is the harmonic mean over directions.", "The distance to the next band is the least at one k-point, among the states within 0.1 eV of the edge.", "Spin–orbit coupling splits a degenerate valence top, and can make the holes' density-of-states mass lighter.", "The moments are held in their order, which a real crystal may have lost at 300 K. Another order, even of nearly the same energy, can halve or double a heavy mass.", "Coordinates of k are in the reciprocal axes of the conventional cell.", "The remaining notes are on the crystal's structure and ground state.", "A real form can lie above another if it is made at high pressure or temperature. DFT can also misrank two forms, as r²SCAN puts rutile above anatase, and hcp Co above bcc.", "The competing phase MnSe in space group F-43m has its ions in tetrahedra, and isn't the usual form, which is rock salt.", "r²SCAN can choose the wrong magnetic order, or give one to a crystal that really has none."], "caution": "Some of these results are doubtful; see the notes after them.", "values": {"electron_mass_mₑ": 0.9, "electron_masses_by_direction_mₑ": {"in the ab plane": 0.65, "along c": 4.1}, "electron_density_of_states_mass_mₑ": 3.1, "effective_density_of_conduction_states_at_300_K_per_cm3": 1.4e+20, "conduction_bottom_at": "L", "distance_to_the_next_conduction_band_of_its_spin_eV": 1.04, "hole_mass_mₑ": 0.39, "hole_masses_by_direction_mₑ": {"in the ab plane": 0.32, "along c": 0.65}, "hole_density_of_states_mass_mₑ": 0.78, "effective_density_of_valence_states_at_300_K_per_cm3": 1.7e+19, "valence_top_at": "A", "distance_to_the_next_valence_band_of_its_spin_eV": 0.0}, "structure": {"cell": {"a": 3.812, "c": 6.272}, "sites": [["Mn", "2a", 0, 0, 0], ["Se", "2c", "1/3", "2/3", 0.25]], "relaxed_in": "r²SCAN", "starting_structure": "a calculated one from the Materials Project"}, "ground_state": {"method": "r²SCAN", "program": "dft", "energy_above_hull_meV_per_atom": 14, "magnetic_order": "antiferromagnetic"}, "notes_on_the_results": {"notes": ["Two bands of one spin meet at the valence top.", "HSE06 puts the conduction bottom near k = (0.47, 0, 0.39), so the electrons' masses may differ from these.", "The gap of these bands, 1.14 eV, is well under HSE06's, 2.11, so their edges may be other states than the real ones, or have other shapes.", "The remaining notes are on the crystal's structure and ground state.", "The crystal lies 14 meV per atom above another structure of this formula, a measured one (COD 1010117) in space group F-43m.", "Without a U, the gap in r²SCAN of a compound with moments on an open d shell can be several times too narrow."]}, "run_times": {"this_property": ["r²SCAN single point with band energies, 3 runs (4 atoms, 600 k-points, spin-polarised): from 14 s (bands at 94 k-points) to 21 s (bands at 251 k-points) on 4 vCPUs (AMD EPYC), summing to 56 s.", "r²SCAN single point with band energies, 2 runs (4 atoms, 600 k-points, bands at 320 k-points, spin-polarised): 8 to 9 s each on 16 vCPUs (AMD EPYC).", "BoltzTraP2, band interpolation and Boltzmann transport (4 atoms, 6 bands, 587 irreducible k-points): 16 s on 4 vCPUs (Intel Xeon).", "Together these used 9.3 vCPU-minutes."]}}